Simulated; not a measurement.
{"formula": "NiFe2Se4", "space_group": "C2/m", "property": "Bader charges", "method": {"name": "r²SCAN, with Bader's analysis of the density", "program": "our DFT code", "known_error": "In our tests on over 100 crystals, our DFT code's and VASP's mean charges of an element differed by 0.01 e in the median, and by about 0.3 e at most, in perchlorates, where our DFT code's match a calculation with all the electrons."}, "notes": ["A Bader charge is not an oxidation state: in a salt it's usually smaller, and in an alloy it also counts how the atoms share the space.", "Our own script averages the atoms' charges, and gives any maximum of the density on a bond between two like atoms of a non-metal or metalloid to those atoms.", "Electrons between the atoms, as in an electride, count as an atom's unless the density has a maximum there.", "The remaining notes are on the crystal's structure and ground state.", "Without a U, r²SCAN can turn an insulating sulfide or selenide with moments into a metal, as r²SCAN did GaV₄S₈ in our tests, though most such metals had no gap in HSE06 either.", "r²SCAN can give a metal moments that are too large, or that the real one lacks, and can choose the wrong order."], "caution": "The crystal's structure or ground state is in some doubt; see the notes after the results.", "values": {"mean_charges_e": {"Ni": 0.54, "Fe": 0.79, "Se": -0.53}, "mean_basin_volumes_Å3": {"Ni": 10.8, "Fe": 11.2, "Se": 25.9}}, "structure": {"cell": {"a": 15.132, "b": 3.314, "c": 7.069, "beta": 129.47}, "sites": [["Ni", "2a", 0, 0, 0], ["Fe", "4i", 0.2332, 0, 0.331], ["Se", "4i", 0.116, 0, 0.4644], ["Se", "4i", 0.3795, 0, 0.0024]], "relaxed_in": "r²SCAN", "starting_structure": "a calculated one from the Materials Cloud three-dimensional crystals database, as copied in the data set Massive Atomic Diversity"}, "ground_state": {"method": "r²SCAN", "program": "our DFT code", "energy_above_hull_meV_per_atom": 82, "magnetic_order": "ferrimagnetic", "kind_of_order_is_decided_in_this_method": false}, "notes_on_the_results": {"notes": ["The remaining notes are on the crystal's structure and ground state.", "The crystal's relaxation moved far from the starting structure.", "The magnetic order is undecided, since the lowest states are too close to rank with confidence."]}, "run_times": {"this_property": ["Our DFT code, r²SCAN single point with Bader charges (7 atoms, 768 k-points, spin-polarised): 38 s on 16 vCPUs (AMD EPYC)."]}}